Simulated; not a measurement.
{"series": "Ions by the loss of hfac from M(hfac), in the gas", "what_changes": "the central atom, M", "about": "These values are gathered from the members' own records, and the series may have further members that aren't given here. A pair of members is compared in the methods that have both. The methods disagree on it if two put it in opposite orders, each by more than any stated margin, and it's otherwise too close to tell if one is within that margin. Signs are counted likewise. A percentage is null where the mean size is within the margin. Agreement between methods doesn't show that they're right.", "quantities": [{"quantity": "the threshold at 0 K of dissociative attachment, with the electron on what is lost, in eV", "methods_and_checks": ["A threshold is the least energy that an electron has to bring for the parts at rest, with no barrier or resonance calculated, and a negative one means that the step gives out energy. Single points in PySCF, in a triple-zeta basis with diffuse functions (quadruple zeta for CCSD(T)), on ωB97X-D3(BJ) structures, with a shared spin–orbit shift and, unless the value is vertical, zero-point energy. A member may never have been made. Each ion has the lowest form that any start reached. Other isomers weren't searched for, and may lie lower. Thresholds of attachment aren't checked against measurements."], "members": [{"member": "e⁻ + Rh(hfac) → Rh + hfac⁻", "note": "The singlet of Rh(hfac) lies too close to its triplet to be sure of its spin. The doublet of Rh lies too close to its quartet to be sure of its spin. Its own record has more doubts.", "ωB97M-V": -0.15, "PBE0-D3(BJ)": -0.34, "r²SCAN-D4": -0.25, "B2GP-PLYP-D3(BJ)": -0.29}, {"member": "e⁻ + Ir(hfac) → Ir + hfac⁻", "note": "The spin–orbit shift, which is only rough for a transition metal's ions, is 0.36 eV for this value.", "ωB97M-V": -0.65, "PBE0-D3(BJ)": -0.54, "r²SCAN-D4": -0.27, "B2GP-PLYP-D3(BJ)": -0.44}, {"member": "e⁻ + Pd(hfac) → Pd + hfac⁻", "ωB97M-V": -1.22, "PBE0-D3(BJ)": -0.96, "r²SCAN-D4": -0.61, "B2GP-PLYP-D3(BJ)": -1.08}, {"member": "e⁻ + Cu(hfac) → Cu + hfac⁻", "ωB97M-V": -0.23, "PBE0-D3(BJ)": -0.38, "r²SCAN-D4": -0.2, "B2GP-PLYP-D3(BJ)": -0.23}, {"member": "e⁻ + Al(hfac) → Al + hfac⁻", "ωB97M-V": 1.34, "PBE0-D3(BJ)": 1.19, "r²SCAN-D4": 1.17, "B2GP-PLYP-D3(BJ)": 1.25}, {"member": "e⁻ + Ga(hfac) → Ga + hfac⁻", "ωB97M-V": 0.58, "PBE0-D3(BJ)": 0.57, "r²SCAN-D4": 0.59, "B2GP-PLYP-D3(BJ)": 0.66}, {"member": "e⁻ + In(hfac) → In + hfac⁻", "ωB97M-V": 0.23, "PBE0-D3(BJ)": 0.21, "r²SCAN-D4": 0.25, "B2GP-PLYP-D3(BJ)": 0.33}], "agreement": {"margin": 0.05, "all methods": {"on_each_member's_sign": {"agree": 7, "disagree": 0}, "on_each_pair's_order": {"agree": 19, "disagree": 1, "too_close_to_tell": 1}}, "PBE0-D3(BJ) against ωB97M-V": {"on_each_member's_sign": {"agree": 7, "disagree": 0}, "on_each_pair's_order": {"agree": 20, "disagree": 0, "too_close_to_tell": 1}, "mean_difference": -0.0214, "mean_absolute_difference_as_percent_of_the_mean_size": 20.2, "mean_absolute_difference_in_changes_between_members_as_percent_of_their_mean_size": 19.0}, "r²SCAN-D4 against ωB97M-V": {"on_each_member's_sign": {"agree": 7, "disagree": 0}, "on_each_pair's_order": {"agree": 19, "disagree": 0, "too_close_to_tell": 2}, "mean_difference": 0.111, "mean_absolute_difference_as_percent_of_the_mean_size": 30.0, "mean_absolute_difference_in_changes_between_members_as_percent_of_their_mean_size": 31.3}, "B2GP-PLYP-D3(BJ) against ωB97M-V": {"on_each_member's_sign": {"agree": 7, "disagree": 0}, "on_each_pair's_order": {"agree": 20, "disagree": 1}, "mean_difference": 0.0429, "mean_absolute_difference_as_percent_of_the_mean_size": 17.3, "mean_absolute_difference_in_changes_between_members_as_percent_of_their_mean_size": 15.2}}}, {"quantity": "the threshold at 0 K of dissociative ionisation, in eV", "methods_and_checks": ["A threshold is the least energy that an electron has to bring for the parts at rest, with no barrier or resonance calculated, and a negative one means that the step gives out energy. Single points in PySCF, in a triple-zeta basis with diffuse functions (quadruple zeta for CCSD(T)), on ωB97X-D3(BJ) structures, with a shared spin–orbit shift and, unless the value is vertical, zero-point energy. A member may never have been made. Each ion has the lowest form that any start reached. Other isomers weren't searched for, and may lie lower. The check that follows covers only the members that are marked as within it. On 16 measured thresholds of dissociative ionisation (of halomethanes, three hydrides and three carbonyls), ωB97M-V is off by a mean of 0.25 eV (2.1%), which passes the limit of 3% that was set beforehand, as do its trends."], "members": [{"member": "e⁻ + Rh(hfac) → Rh⁺ + hfac + 2 e⁻", "note": "The singlet of Rh(hfac) lies too close to its triplet to be sure of its spin. One determinant may give only part of the spin–orbit lowering of the free Rh⁺, so thresholds that produce it may be too high.", "ωB97M-V": 10.97, "PBE0-D3(BJ)": 11.17, "r²SCAN-D4": 11.48, "B2GP-PLYP-D3(BJ)": 11.28}, {"member": "e⁻ + Ir(hfac) → Ir⁺ + hfac + 2 e⁻", "note": "The methods disagree on the spin of Ir⁺: the triplet is lower in ωB97M-V, by up to 0.13 eV. The relaxed Ir⁺ is taken as the quintet in every method. The spin–orbit shift, which is only rough for a transition metal's ions, is 0.30 eV for this value.", "ωB97M-V": 12.21, "PBE0-D3(BJ)": 12.3, "r²SCAN-D4": 12.59, "B2GP-PLYP-D3(BJ)": 12.54}, {"member": "e⁻ + Pd(hfac) → Pd⁺ + hfac + 2 e⁻", "ωB97M-V": 11.07, "PBE0-D3(BJ)": 11.31, "r²SCAN-D4": 11.73, "B2GP-PLYP-D3(BJ)": 11.41}, {"member": "e⁻ + Cu(hfac) → Cu⁺ + hfac + 2 e⁻", "ωB97M-V": 11.47, "PBE0-D3(BJ)": 11.6, "r²SCAN-D4": 12.09, "B2GP-PLYP-D3(BJ)": 11.77}, {"member": "e⁻ + Al(hfac) → Al⁺ + hfac + 2 e⁻", "ωB97M-V": 11.0, "PBE0-D3(BJ)": 11.26, "r²SCAN-D4": 11.34, "B2GP-PLYP-D3(BJ)": 11.3}, {"member": "e⁻ + Ga(hfac) → Ga⁺ + hfac + 2 e⁻", "ωB97M-V": 10.49, "PBE0-D3(BJ)": 10.59, "r²SCAN-D4": 10.77, "B2GP-PLYP-D3(BJ)": 10.78}, {"member": "e⁻ + In(hfac) → In⁺ + hfac + 2 e⁻", "ωB97M-V": 10.0, "PBE0-D3(BJ)": 10.02, "r²SCAN-D4": 10.18, "B2GP-PLYP-D3(BJ)": 10.23}], "agreement": {"margin": 0.05, "all methods": {"on_each_member's_sign": {"agree": 7, "disagree": 0}, "on_each_pair's_order": {"agree": 19, "disagree": 1, "too_close_to_tell": 1}}, "PBE0-D3(BJ) against ωB97M-V": {"on_each_member's_sign": {"agree": 7, "disagree": 0}, "on_each_pair's_order": {"agree": 19, "disagree": 0, "too_close_to_tell": 2}, "mean_difference": 0.149, "mean_absolute_difference_as_percent_of_the_mean_size": 1.3, "mean_absolute_difference_in_changes_between_members_as_percent_of_their_mean_size": 12.9}, "r²SCAN-D4 against ωB97M-V": {"on_each_member's_sign": {"agree": 7, "disagree": 0}, "on_each_pair's_order": {"agree": 20, "disagree": 0, "too_close_to_tell": 1}, "mean_difference": 0.424, "mean_absolute_difference_as_percent_of_the_mean_size": 3.8, "mean_absolute_difference_in_changes_between_members_as_percent_of_their_mean_size": 26.4}, "B2GP-PLYP-D3(BJ) against ωB97M-V": {"on_each_member's_sign": {"agree": 7, "disagree": 0}, "on_each_pair's_order": {"agree": 20, "disagree": 0, "too_close_to_tell": 1}, "mean_difference": 0.3, "mean_absolute_difference_as_percent_of_the_mean_size": 2.7, "mean_absolute_difference_in_changes_between_members_as_percent_of_their_mean_size": 4.8}}}, {"quantity": "the threshold at 0 K of dissociative attachment, with the electron on what remains, in eV", "methods_and_checks": ["A threshold is the least energy that an electron has to bring for the parts at rest, with no barrier or resonance calculated, and a negative one means that the step gives out energy. Single points in PySCF, in a triple-zeta basis with diffuse functions (quadruple zeta for CCSD(T)), on ωB97X-D3(BJ) structures, with a shared spin–orbit shift and, unless the value is vertical, zero-point energy. A member may never have been made. Each ion has the lowest form that any start reached. Other isomers weren't searched for, and may lie lower. Thresholds of attachment aren't checked against measurements."], "members": [{"member": "e⁻ + Rh(hfac) → Rh⁻ + hfac", "note": "The singlet of Rh(hfac) lies too close to its triplet to be sure of its spin. One determinant may give only part of the spin–orbit lowering of the free Rh⁻, so thresholds that produce it may be too high.", "ωB97M-V": 2.85, "PBE0-D3(BJ)": 2.74, "r²SCAN-D4": 2.76, "B2GP-PLYP-D3(BJ)": 2.91}, {"member": "e⁻ + Ir(hfac) → Ir⁻ + hfac", "ωB97M-V": 1.95, "PBE0-D3(BJ)": 2.03, "r²SCAN-D4": 2.15, "B2GP-PLYP-D3(BJ)": 2.23}, {"member": "e⁻ + Pd(hfac) → Pd⁻ + hfac", "ωB97M-V": 2.59, "PBE0-D3(BJ)": 2.45, "r²SCAN-D4": 2.63, "B2GP-PLYP-D3(BJ)": 2.65}, {"member": "e⁻ + Cu(hfac) → Cu⁻ + hfac", "ωB97M-V": 2.68, "PBE0-D3(BJ)": 2.52, "r²SCAN-D4": 2.57, "B2GP-PLYP-D3(BJ)": 2.88}, {"member": "e⁻ + Al(hfac) → Al⁻ + hfac", "ωB97M-V": 5.02, "PBE0-D3(BJ)": 4.67, "r²SCAN-D4": 4.6, "B2GP-PLYP-D3(BJ)": 5.12}, {"member": "e⁻ + Ga(hfac) → Ga⁻ + hfac", "note": "One determinant may give only part of the spin–orbit lowering of the free Ga⁻, so thresholds that produce it may be too high.", "ωB97M-V": 4.4, "PBE0-D3(BJ)": 4.22, "r²SCAN-D4": 4.19, "B2GP-PLYP-D3(BJ)": 4.66}, {"member": "e⁻ + In(hfac) → In⁻ + hfac", "note": "One determinant may give only part of the spin–orbit lowering of the free In⁻, so thresholds that produce it may be too high.", "ωB97M-V": 3.99, "PBE0-D3(BJ)": 3.82, "r²SCAN-D4": 3.82, "B2GP-PLYP-D3(BJ)": 4.27}], "agreement": {"margin": 0.05, "all methods": {"on_each_member's_sign": {"agree": 7, "disagree": 0}, "on_each_pair's_order": {"agree": 19, "disagree": 1, "too_close_to_tell": 1}}, "PBE0-D3(BJ) against ωB97M-V": {"on_each_member's_sign": {"agree": 7, "disagree": 0}, "on_each_pair's_order": {"agree": 21, "disagree": 0}, "mean_difference": -0.147, "mean_absolute_difference_as_percent_of_the_mean_size": 5.1, "mean_absolute_difference_in_changes_between_members_as_percent_of_their_mean_size": 10.3}, "r²SCAN-D4 against ωB97M-V": {"on_each_member's_sign": {"agree": 7, "disagree": 0}, "on_each_pair's_order": {"agree": 20, "disagree": 1}, "mean_difference": -0.109, "mean_absolute_difference_as_percent_of_the_mean_size": 5.3, "mean_absolute_difference_in_changes_between_members_as_percent_of_their_mean_size": 17.3}, "B2GP-PLYP-D3(BJ) against ωB97M-V": {"on_each_member's_sign": {"agree": 7, "disagree": 0}, "on_each_pair's_order": {"agree": 20, "disagree": 0, "too_close_to_tell": 1}, "mean_difference": 0.177, "mean_absolute_difference_as_percent_of_the_mean_size": 5.3, "mean_absolute_difference_in_changes_between_members_as_percent_of_their_mean_size": 8.9}}}]}